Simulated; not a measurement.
{"formula": "Sc5As4Te", "space_group": "Immm", "property": "shifts of the vibrations at Γ with pressure", "method": {"name": "harmonic modes at Γ, from force constants by perturbation theory in r²SCAN, in cells with 2% less and more volume, with the shape and atoms relaxed", "program": "The DFT code, with our own scripts for the modes and their slopes", "known_error": "In our only test on a metal, Sb, the slope was nearly twice the measured one, while in 14 insulators without moments, half of 62 measured slopes, all under 10 cm⁻¹ per GPa, were met within 0.4."}, "notes": ["A Grüneisen parameter is −d ln ν/d ln V, and a slope is that times the frequency over the bulk modulus, both at zero pressure and 0 K.", "In our tests, two codes' Grüneisen parameters differed by up to 0.15 for lines above 170 cm⁻¹, and mostly by up to 0.4 for those from 90 to 150, and none under 90 was compared. For a line near 90 cm⁻¹ that pressure softens fast, they were −5.9 and −4.4.", "In our tests on 20 non-magnetic metals in r²SCAN, 1.5 times the k-points along each axis changed the highest line's Grüneisen parameter by 3% or less in 18, and by 10 and 14% in the other two.", "The k-points can move a metal's low modes far: in our tests a denser mesh raised one by half in one metal, and made a large imaginary one real in another.", "The values leave out spin–orbit coupling."], "caution": "Some of these results are doubtful; see the notes after them.", "values": {"highest_mode_slope_cm-1_per_GPa": 6.5, "highest_mode_gruneisen_parameter": 1.97, "least_gruneisen_parameter_of_modes_from_50_cm-1": 0.0, "modes": [{"frequency_cm-1": 76, "symmetry": "B2u", "allowed_in": "infrared", "gruneisen_parameter": 0.0, "slope_cm-1_per_GPa": 0.0, "kinetic_energy_and_motion": "Te 51%, Sc 30%, As 19%"}, {"frequency_cm-1": 85, "symmetry": "B3g", "allowed_in": "Raman", "gruneisen_parameter": 0.1, "slope_cm-1_per_GPa": 0.1, "kinetic_energy_and_motion": "As 56%, Sc 44%"}, {"frequency_cm-1": 99, "symmetry": "B3u", "allowed_in": "infrared", "gruneisen_parameter": 1.3, "slope_cm-1_per_GPa": 1.5, "kinetic_energy_and_motion": "Te 50%, Sc 28%, As 21%"}, {"frequency_cm-1": 114, "symmetry": "B1u", "allowed_in": "infrared", "gruneisen_parameter": 0.9, "slope_cm-1_per_GPa": 1.2, "kinetic_energy_and_motion": "Te 53%, Sc 24%, As 23%"}, {"frequency_cm-1": 118, "symmetry": "B2u", "allowed_in": "infrared", "gruneisen_parameter": 0.1, "slope_cm-1_per_GPa": 0.1, "kinetic_energy_and_motion": "As 57%, Sc 40%"}, {"frequency_cm-1": 118, "symmetry": "B3u", "allowed_in": "infrared", "gruneisen_parameter": 2.5, "slope_cm-1_per_GPa": 3.4, "kinetic_energy_and_motion": "Sc 46%, As 30%, Te 24%"}, {"frequency_cm-1": 126, "symmetry": "B2g", "allowed_in": "Raman", "gruneisen_parameter": 1.8, "slope_cm-1_per_GPa": 2.6, "kinetic_energy_and_motion": "As 58%, Sc 42%"}, {"frequency_cm-1": 130, "symmetry": "B2g", "allowed_in": "Raman", "gruneisen_parameter": 1.5, "slope_cm-1_per_GPa": 2.3, "kinetic_energy_and_motion": "As 64%, Sc 36%"}, {"frequency_cm-1": 132, "symmetry": "B3g", "allowed_in": "Raman", "gruneisen_parameter": 0.1, "slope_cm-1_per_GPa": 0.2, "kinetic_energy_and_motion": "As 60%, Sc 40%"}, {"frequency_cm-1": 139, "symmetry": "Ag", "allowed_in": "Raman", "gruneisen_parameter": 0.9, "slope_cm-1_per_GPa": 1.4, "kinetic_energy_and_motion": "As 63%, Sc 37%"}, {"frequency_cm-1": 158, "symmetry": "B1u", "allowed_in": "infrared", "gruneisen_parameter": 1.6, "slope_cm-1_per_GPa": 2.9, "kinetic_energy_and_motion": "As 49%, Sc 29%, Te 22%"}, {"frequency_cm-1": 169, "symmetry": "Ag", "allowed_in": "Raman", "gruneisen_parameter": 1.5, "slope_cm-1_per_GPa": 2.9, "kinetic_energy_and_motion": "As 80%, Sc 20%"}, {"frequency_cm-1": 183, "symmetry": "B3u", "allowed_in": "infrared", "gruneisen_parameter": 2.12, "slope_cm-1_per_GPa": 4.5, "kinetic_energy_and_motion": "Sc 62%, As 36%; stretches Sc–As"}, {"frequency_cm-1": 200, "symmetry": "B3g", "allowed_in": "Raman", "gruneisen_parameter": 2.64, "slope_cm-1_per_GPa": 6.1, "kinetic_energy_and_motion": "Sc 56%, As 44%; stretches Sc–As"}, {"frequency_cm-1": 204, "symmetry": "B2u", "allowed_in": "infrared", "gruneisen_parameter": 2.61, "slope_cm-1_per_GPa": 6.2, "kinetic_energy_and_motion": "Sc 55%, As 44%; stretches Sc–As"}, {"frequency_cm-1": 206, "symmetry": "B2g", "allowed_in": "Raman", "gruneisen_parameter": 1.94, "slope_cm-1_per_GPa": 4.6, "kinetic_energy_and_motion": "Sc 64%, As 36%; stretches Sc–As"}, {"frequency_cm-1": 210, "symmetry": "B3u", "allowed_in": "infrared", "gruneisen_parameter": 2.22, "slope_cm-1_per_GPa": 5.4, "kinetic_energy_and_motion": "Sc 70%, As 27%; stretches Sc–As"}, {"frequency_cm-1": 218, "symmetry": "B3g", "allowed_in": "Raman", "gruneisen_parameter": 2.47, "slope_cm-1_per_GPa": 6.2, "kinetic_energy_and_motion": "Sc 59%, As 41%; stretches Sc–As"}, {"frequency_cm-1": 219, "symmetry": "B1u", "allowed_in": "infrared", "gruneisen_parameter": 2.09, "slope_cm-1_per_GPa": 5.3, "kinetic_energy_and_motion": "Sc 57%, As 43%; stretches Sc–As"}, {"frequency_cm-1": 225, "symmetry": "B2u", "allowed_in": "infrared", "gruneisen_parameter": 2.14, "slope_cm-1_per_GPa": 5.6, "kinetic_energy_and_motion": "Sc 66%, As 34%; stretches Sc–As"}, {"frequency_cm-1": 237, "symmetry": "B1u", "allowed_in": "infrared", "gruneisen_parameter": 1.63, "slope_cm-1_per_GPa": 4.5, "kinetic_energy_and_motion": "Sc 84%; stretches Sc–As"}, {"frequency_cm-1": 238, "symmetry": "Ag", "allowed_in": "Raman", "gruneisen_parameter": 1.89, "slope_cm-1_per_GPa": 5.2, "kinetic_energy_and_motion": "Sc 69%, As 31%; stretches Sc–As"}, {"frequency_cm-1": 241, "symmetry": "B2g", "allowed_in": "Raman", "gruneisen_parameter": 1.7, "slope_cm-1_per_GPa": 4.7, "kinetic_energy_and_motion": "Sc 59%, As 41%; stretches Sc–As"}, {"frequency_cm-1": 250, "symmetry": "B3u", "allowed_in": "infrared", "gruneisen_parameter": 1.74, "slope_cm-1_per_GPa": 5.0, "kinetic_energy_and_motion": "Sc 59%, As 40%; stretches Sc–As"}, {"frequency_cm-1": 253, "symmetry": "B1u", "allowed_in": "infrared", "gruneisen_parameter": 1.67, "slope_cm-1_per_GPa": 4.9, "kinetic_energy_and_motion": "Sc 71%, As 25%"}, {"frequency_cm-1": 260, "symmetry": "Ag", "allowed_in": "Raman", "gruneisen_parameter": 1.16, "slope_cm-1_per_GPa": 3.5, "kinetic_energy_and_motion": "Sc 73%, As 27%"}, {"frequency_cm-1": 283, "symmetry": "B2u", "allowed_in": "infrared", "gruneisen_parameter": 1.97, "slope_cm-1_per_GPa": 6.5, "kinetic_energy_and_motion": "Sc 75%, Te 25%; stretches Sc–Te"}], "bulk_modulus_GPa": 86, "percent_change_of_axes_for_1_percent_of_volume": {"a": 0.32, "b": 0.34, "c": 0.33}}, "structure": {"cell": {"a": 3.915, "b": 5.574, "c": 19.673}, "sites": [["Sc", "2a", 0, 0, 0], ["Sc", "4i", 0, 0, 0.1982], ["Sc", "4i", 0, 0, 0.3873], ["As", "4j", 0.5, 0, 0.0997], ["As", "4j", 0.5, 0, 0.2963], ["Te", "2d", 0.5, 0, 0.5]], "relaxed_in": "r²SCAN", "starting_structure": "a calculated one from the Alexandria database"}, "ground_state": {"method": "r²SCAN", "program": "dft", "energy_above_hull_meV_per_atom": 31, "magnetic_order": "none"}, "notes_on_the_results": {"notes": ["If it's really a metal, free electrons largely hide the infrared lines.", "A separate calculation of its harmonic spectrum, by frozen waves, found no imaginary mode at its own wavevectors."]}, "run_times": {"this_property": ["r²SCAN relaxation in a fixed cell, 6 runs (10 atoms, 400 k-points): from 10 s (2 steps) to 28 s (3 steps) on 16 vCPUs, summing to 97 s.", "r²SCAN DFPT Γ-point phonons with their ground state, 3 runs (10 atoms, 400 k-points): 29 to 53 min each on 16 vCPUs, summing to 2.0 h.", "Together these used 33 vCPU-hours."]}}